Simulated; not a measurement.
{"formula": "InAlO3", "space_group": "P6_3/mmc", "property": "point defect", "of": {"defect": "Al vacancy"}, "method": {"name": "r²SCAN supercell at one k-point, searched from several starting structures in PBEsol, corrected for its size, and set against HSE06's band edges", "program": "VASP 6.6.1, with our DFT code for the band edges and the permittivity, and pydefect 0.10.1 for the correction", "known_error": "This sort of defect wasn't checked systematically, but donors' levels deeper than 0.1 eV were 0.4 eV from measured ones on average, and anion vacancies' 0.6 eV, and localised holes were up to 0.8 eV too deep; formation energies were 0.5 eV off for Schottky and Frenkel pairs, nearly all in halides, and a like calculation of neutral oxygen vacancies was 0.8 eV off."}, "notes": ["Charges from +3 to −3 were calculated, in a supercell of 90 atoms whose images lie 9.8 Å apart. There, at one mean-value k-point, away from Γ, VASP relaxed 51 defect structures with PBEsol, and then, with r²SCAN, the best at each charge that the defect held. A relaxation stops, often at its first step in the second functional, once it is predicted to gain under 4 meV more in the first or 8 meV in the second, and that gain is counted. One that runs out of steps may have up to 50 meV left. The size correction (after Kumagai and Oba) uses a static permittivity of 8.9 to 11.7 by axis.", "At a charge of −1 or above, the vacancy's holes can bond the anions around it in many ways. So further starting structures brought those anions together, or moved one towards the empty site. The most promising new structures, if any, were also relaxed in r²SCAN, and count where it finds them clearly lower. A still lower one isn't ruled out.", "The remaining notes are on the crystal's structure and ground state.", "The gap in r²SCAN is typically 20 to 30% too narrow, by our tests."], "caution": "Some of these results are doubtful; see the notes after them.", "structure": {"cell": {"a": 3.251, "c": 11.871}, "sites": [["In", "2a", 0, 0, 0], ["Al", "2c", "1/3", "2/3", 0.25], ["O", "2b", 0, 0, 0.25], ["O", "4f", "1/3", "2/3", 0.0917]], "relaxed_in": "r²SCAN", "starting_structure": "a calculated one from the Materials Project"}, "values": {"host_band_gap_eV": 4.05, "stable_charges": [2, 0, -2, -3], "further_charges_may_be_stable": true, "transition_levels": [{"charges": "+2/0", "above_valence_band_eV": 0.62, "below_conduction_band_eV": 3.44}, {"charges": "0/-2", "above_valence_band_eV": null, "below_conduction_band_eV": null}, {"charges": "-2/-3", "above_valence_band_eV": 2.71, "below_conduction_band_eV": 1.35, "kind": "hole localised at the defect"}], "formation_energy_with_fermi_level_at_valence_band_top_eV": {"+3": 4.9, "+2": 4.38, "+1": 5.16, "0": 5.61, "-1": 7.32, "-2": 8.92, "-3": 11.63}, "formation_energy_with_fermi_level_in_mid_gap_eV": 4.87, "growth_for_these_energies": {"favours_the_defect": "most", "chemical_potentials_from_elements_at_0_K_eV": {"Al": -6.62}, "in_equilibrium_with": ["the phases into which the crystal would decompose, in its place", "O₂ gas at 1000 K and 1 bar", "solid Al₂O₃ from the Materials Project"]}, "opposite_growth": {"chemical_potentials_from_elements_at_0_K_eV": {"Al": -3.67}, "in_equilibrium_with": ["the phases into which the crystal would decompose, in its place", "solid Al₂O₃ from the Materials Project", "solid In₂O₃ from the Materials Project", "solid InO from Alexandria"], "adds_to_formation_energy_eV": 2.95}, "unpaired_electrons": {"+2": 3, "0": 3, "-2": 1, "-3": 0}, "capture_of_a_carrier": {"charge_before": 0, "captures": "electron", "zero_phonon_line_eV": 2.35, "relaxation_energy_eV": 0.49, "mean_phonon_energy_meV": 71, "huang_rhys_factor": 6.9, "classical_barrier_to_nonradiative_capture_eV": 1.77, "emission_peak_if_radiative_eV": 1.86, "emission_width_at_300_K_eV": 0.47}}, "ground_state": {"method": "r²SCAN", "program": "our DFT code", "energy_above_hull_meV_per_atom": 32, "magnetic_order": "none"}, "notes_on_the_results": {"notes": ["Aligned by the mean electrostatic potential, HSE06's valence-band top lies 0.84 eV below r²SCAN's, and its conduction-band bottom 0.17 eV above r²SCAN's, whose gap is 3.05 eV with the supercell's settings. Unless it is said below, a deep level stays put while those edges move, so its depth changes by that edge's shift.", "The level (+2/0) takes more than one electron at once (negative U), and there the charge +1 lies 0.17 eV higher. The level (0/−2) isn't settled, since if the localised hole comes out too deep, it comes out too near the valence band. The crossing (0/−3) doesn't depend on that, and lies 2.01 eV above the valence-band top. At the level (−2/−3) the hole is localised on a single O (one with 2 Al neighbours). Its energy is taken from the orbital that it empties, in the distorted cell with that orbital filled, since r²SCAN would spread it out, and moves with the valence-band top from r²SCAN to HSE06.", "At a charge of −3, its 5 nearest O (at first 1.88 Å away) move by 0.1 to 0.4 Å outwards. At a charge of 0, with three unpaired electrons and 66% of the atoms' spin on three O, its 5 nearest O (at first 1.88 Å away) move by 0.1 to 0.3 Å outwards. At a charge of +2, with three unpaired electrons and 68% of the atoms' spin on four O, one O atom nearby moves 1.0 Å, and then has 1 O at 1.39 Å. At a charge of −2 the defect has the localised hole. 76% of its orbital is on one O. The O's 2 bonds to Al, of 1.73 Å, lengthen by 0.07 Å. Farther out, two In at 2.84 to 2.88 Å move most, by 0.19 Å outwards.", "At a charge of +3 it or the atoms near it can rearrange, but the best such structure that was found misses being stable by 0.52 eV where it comes nearest: one O atom nearby moves 1.2 Å towards the site, and then has 2 O at 1.42 to 1.52 Å, while one other O atom moves 1.2 Å towards the site, and 4 atoms have between them formed 3 O–O bonds of 1.42 to 1.52 Å.", "These energies put the crystal 32 meV per atom above its competing phases of other formulas, so it is taken as level with them, which narrows the chemical potentials' range or fixes them.", "At a charge of 0 the defect can capture an electron from the conduction-band bottom, which frees 2.35 eV. The atoms then move, by 1.3 amu^½ Å in mass-weighted distance, and give 0.49 eV to phonons, so the emission peaks at 1.86 eV. Of that relaxation, 0.28 eV is the correction for the cell's size, mostly for the ions' polarisation beyond it. The motion and its forces are only those within the cell. By the forces that set off that motion, the phonons' mean energy is 71 meV, and so the Huang–Rhys factor is 6.9. That makes the band 0.44 eV wide at half its height in the cold, and 0.47 eV at 300 K. The two states' parabolas cross 1.8 eV up, which is the classical barrier to capture without light. Any error in HSE06's gap passes into these energies. This capture is at the level (0/−1), 1.70 eV above the valence-band top and 2.35 eV below the conduction-band bottom. That isn't among the levels above, since the state at a charge of −1 misses being stable by 0.05 eV where it comes nearest. In that state, with two unpaired electrons and 63% of the atoms' spin on three O, its 5 nearest O (at first 1.88 Å away) move by 0.1 to 0.4 Å outwards. Stiff modes rule the phonons' mean energy, so the Huang–Rhys factor is a lower bound. In our tests in GaN, this method's emission peaks were 0.15 to 0.9 eV too low.", "By this method a hole also traps itself in the perfect crystal, by 0.68 eV, so no more than the rest of its depth binds it to the defect.", "These numbers aren't settled, and are only for information. Counted from the valence-band top, the runs put the level (0/−2) at 1.66 eV.", "O₂ is taken as no richer than at 1000 K and 1 bar, and all else is at 0 K. With the Fermi level less than 0.18 eV below the conduction-band bottom its energy is below zero, so it would form until it had pushed the Fermi level back.", "The size correction reaches 2.4 eV, so the energy at a charge of −3 is less sure. The level (+2/0) lies inside r²SCAN's own valence band, and would leave the gap if it moved with that edge to HSE06's. By this method, the last hole at a charge of +2 is bound hardly more deeply, if at all, than one that traps itself in the perfect crystal, which gains 0.68 eV with its self-interaction avoided. So it may belong or pass to the host, and that charge may not be stable. Each charge's spin was chosen at a k-point that splits degenerate levels, and in PBEsol unless another came close there, so a higher one may be the true one. Only the nearest neighbours are listed, so longer bonds may be left out. HSE06 often makes so wide a gap too narrow, by a few tenths of an eV or, in the widest, by over 2 eV, so levels may lie further from one edge or both than is given, and one just inside the true gap may be missed. The edges' error also passes into the formation energies of charged states, and of those with a shallow or localised carrier.", "The remaining notes are on the crystal's structure and ground state.", "An estimate puts this formula's other structure higher. It rests on a stored DFT result in our DFT code's r²SCAN+rVV10, shifted by a fit to the scale of our DFT code's r²SCAN. Only the shift depends on a structure that a learned potential relaxed."]}, "run_times": {"this_property": ["Our DFT code, r²SCAN single point (10 atoms, 98 k-points): 3 s on 4 vCPUs (AMD EPYC 9R45).", "Our DFT code, HSE06 single point with band energies (10 atoms, 72 k-points, bands at 1 k-point): 7 s on 16 vCPUs (AMD EPYC).", "Our DFT code, r²SCAN single point with band energies (10 atoms, 243 k-points, bands at 4 k-points): 6 s on 4 vCPUs (AMD EPYC 7R13).", "Our DFT code, r²SCAN DFPT Γ-point phonons, permittivity and Born charges with their ground state (10 atoms, 98 k-points, further k-points of its own for the field's response): 20 s on 4 vCPUs (AMD EPYC 9R45).", "pydefect, finite-size charge corrections, 67 runs: 2 to 4 s each on 4 vCPUs, summing to 2.9 min.", "Its runs, timed or not, include those on the perfect crystal, and any on an element, but not those behind its hull of competing phases."]}}